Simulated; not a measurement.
{"formula": "La5Gd3O12", "space_group": "P1", "property": "surface energy and band edges", "of": {"face": "(0 0 1)", "terminations": ["LaO2, with La2O at 0.22 Å beneath it as cut", "La3GdO6, with LaO2 at 1.80 Å and O at 1.95 Å beneath it as cut"]}, "method": {"name": "r²SCAN on a slab, with HSE06 for the band edges that are marked so", "program": "dft", "known_error": "Magnets with a gap are untested, and on ten faces of other crystals ionisation energies were on average 0.8 eV too low in r²SCAN and 0.4 eV off in HSE06, and up to 1.7 and 1.1 too low."}, "notes": ["The slab was started in the crystal's magnetic order, and no other was tried at the face.", "The band edges are the crystal's own, and leave out the face's states in the gap, which either side may hold.", "The moments are sizes, for each element's outermost atoms, however deep those lie. Each is within a sphere whose radius is about 0.4 of its atom's shortest bond, so a change in that bond at the face changes the value by that alone.", "The cut breaks 11.4 La–O (2.40 to 2.53 Å) and 2.3 Gd–O (2.32 to 2.33 Å) bonds per nm², for the two new faces together.", "The slab's two sides differ, so its energy and stress are their means, and any pair of numbers is in the order of the terminations.", "The slab's atoms weren't shaken in DFT, so any distortion that orders the orbitals at the face may have been missed. In our tests with a U on six faces whose ions have a choice of orbitals, shaking lowered two surface energies, by 12 and 23%.", "The slab is bare and stoichiometric. A learned potential (PET-OMat, with Tb for Gd) chose its cut and starting positions, from which r²SCAN relaxed it, with its middle held. A reconstruction may have been missed.", "The remaining notes are on the crystal's structure and ground state.", "The gap in r²SCAN is typically 20 to 30% too narrow, by our tests.", "r²SCAN can choose the wrong magnetic order, or give one to a crystal that really has none."], "caution": "Some of these results are doubtful; see the notes after them.", "structure": {"cell": {"a": 9.636, "b": 9.663, "c": 9.665, "alpha": 109.42, "beta": 109.34, "gamma": 109.43}, "sites": [["La", "1a", 0, 0, 0], ["La", "1a", 0.0011, 0.5035, 0.5103], ["La", "1a", 0.2249, 0.7523, 0.9771], ["La", "1a", 0.2512, 0.47, 0.2298], ["La", "1a", 0.4983, 0.4943, 0.0012], ["La", "1a", 0.5083, 0.0131, 0.5176], ["La", "1a", 0.7235, 0.7509, 0.4815], ["La", "1a", 0.7535, 0.0331, 0.2878], ["La", "1a", 0.7743, 0.25, 0.0316], ["La", "1a", 0.9771, 0.7293, 0.2574], ["Gd", "1a", 0.0337, 0.2824, 0.7562], ["Gd", "1a", 0.253, 0.9751, 0.7284], ["Gd", "1a", 0.2839, 0.2553, 0.5397], ["Gd", "1a", 0.4691, 0.221, 0.2594], ["Gd", "1a", 0.5277, 0.7785, 0.7553], ["Gd", "1a", 0.7481, 0.531, 0.7828], ["O", "1a", 0.0074, 0.7678, 0.036], ["O", "1a", 0.0354, 0.5123, 0.275], ["O", "1a", 0.038, 0.2647, 0.5016], ["O", "1a", 0.2299, 0.2359, 0.2793], ["O", "1a", 0.2362, 0.9858, 0.4755], ["O", "1a", 0.2543, 0.0233, 0.9809], ["O", "1a", 0.2531, 0.2258, 0.7697], ["O", "1a", 0.2676, 0.5336, 0.0121], ["O", "1a", 0.2748, 0.7352, 0.7477], ["O", "1a", 0.4633, 0.7354, 0.4875], ["O", "1a", 0.4729, 0.9697, 0.2443], ["O", "1a", 0.4844, 0.5283, 0.7579], ["O", "1a", 0.5117, 0.4659, 0.2493], ["O", "1a", 0.5194, 0.0343, 0.7762], ["O", "1a", 0.5408, 0.2814, 0.5357], ["O", "1a", 0.7252, 0.2722, 0.267], ["O", "1a", 0.7308, 0.4627, 0.9826], ["O", "1a", 0.7402, 0.767, 0.2363], ["O", "1a", 0.75, 0.9827, 0.0246], ["O", "1a", 0.7629, 0.7518, 0.7376], ["O", "1a", 0.78, 0.0372, 0.5543], ["O", "1a", 0.9544, 0.4812, 0.7371], ["O", "1a", 0.9855, 0.7556, 0.5299], ["O", "1a", 0.9888, 0.2316, 0.9602]], "relaxed_in": "r²SCAN", "starting_structure": "a guess, made by putting other elements into another crystal's structure, and relaxing or resizing it with learned potentials", "slab": {"atoms": 120, "thickness_A": 23.7, "surface_cell": {"a": 9.64, "b": 9.66, "gamma": 109.4}}}, "values": {"mean_surface_energy_J_per_m2": 0.98, "ionisation_energy_eV": [4.41, 4.43], "electron_affinity_eV": [0.45, 0.46], "ionisation_energy_hse06_eV": [5.11, 5.13], "electron_affinity_hse06_eV": [0.03, 0.04], "filled_surface_states_above_valence_top_eV": 0.23, "empty_surface_states_below_conduction_bottom_eV": 0.52, "mean_tensile_surface_stress_averaged_over_directions_N_per_m": 0.4, "outer_atoms_move_out_from_slab_middle_A": [{"O": -0.08, "La": -0.11}, {"La": -0.11, "O": {"least": -0.34, "greatest": 0.0}, "Gd": -0.27}], "moment_within_spheres_of_topmost_atoms_μB": [{"Gd": 6.83}, {"Gd": 6.81}], "their_moment_within_spheres_in_the_crystal_μB": [{"Gd": 6.86}, {"Gd": 6.86}]}, "ground_state": {"method": "r²SCAN", "program": "dft", "energy_above_hull_meV_per_atom": 14, "magnetic_order": "ferrimagnetic", "kind_of_order_is_decided_in_this_method": false}, "notes_on_the_results": {"notes": ["The lowest of the face's empty states lies only 0.97 eV under the lower of the two vacuum levels. If it's on that side, it may reach well outside the face.", "Another cut of this face gives 0.96 J/m², as the mean of its two sides.", "The remaining notes are on the crystal's structure and ground state.", "The magnetic order is undecided, since the lowest states are too close to rank with confidence.", "The gap depends on the order: in r²SCAN and on the same k-points, another state, with opposed spins and no net moment, has a gap that is 0.06 eV wider."]}, "run_times": {"this_property": ["The learned potential PET-OMat, first guess at the structure, which DFT may not use (40 atoms): 11 s on 4 vCPUs (AMD EPYC).", "The learned potential PET-OMat, screening and relaxations of candidate slabs, 5 runs: from 65 s (at most 96 atoms, 1 face) to 6.7 min (at most 200 atoms, 7 faces) on 16 vCPUs, summing to 15 min.", "r²SCAN single point, 29 runs (spin-polarised): from 64 s (40 atoms, 36 k-points) to 13 min (240 atoms, 4 k-points, cell with vacuum) on 16 vCPUs, summing to 1.8 h.", "r²SCAN relaxation in a fixed cell, 12 runs (4 k-points, spin-polarised, cell with vacuum): from 1.7 min (80 atoms, 5 steps) to 5.4 min (120 atoms, 6 steps) on 16 vCPUs, summing to 40 min.", "r²SCAN single point with band energies, 8 runs (spin-polarised): from 23 s (40 atoms, 8 k-points, bands at 1 k-point) to 12 min (120 atoms, 9 k-points, bands at 14 k-points, cell with vacuum) on 16 vCPUs (AMD EPYC), summing to 67 min.", "HSE06 single point with band energies (40 atoms, 8 k-points, bands at 3 k-points, spin-polarised): 97 s on 32 vCPUs (AMD EPYC).", "HSE06 single point, 6 runs (80 atoms, 4 k-points, spin-polarised, cell with vacuum): 6.3 to 9.6 min each on 16 vCPUs, summing to 48 min.", "Together these used 75 vCPU-hours.", "These runs were for 7 cuts of its faces together."]}}